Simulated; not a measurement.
{"subject": "Diffusion of N in place of O, with one O vacancy, at charge +1, along the (100) twin boundary of HfO2 (monoclinic)", "series": ["Vacancies, alone or with a guest, diffusing along the (100) twin boundary of HfO2 (monoclinic), in which the moving element or its charge changes", "Diffusion of N in place of O, with one O vacancy, at charge +1, along grain boundaries of HfO2 (monoclinic), in which the boundary changes"], "method": "Plane-wave PAW r²SCAN, at a cutoff of 540 eV, with no spin–orbit coupling, zero-point energy, tunnelling or entropy. The periodic cell has 288 sites and one defect, 10.6 Å from its images. Its size is fixed, as are the atoms at its second boundary, 15.1 Å away. The perfect crystal's cell has 240 sites, and meshes that are about as dense. A learned potential proposed the defect's forms and the hops between them, some of several atoms at once, within about 4.5 Å of the boundary. An optimiser of ours then relaxed on r²SCAN's forces the forms that might be lowest, and the forms and saddles of the lowest routes, aiming at 0.03 eV/Å, on 2 k-points and with a Gaussian smearing of 0.01 eV. Those runs had no spin. Hops in which atoms pass from site to site in a ring round the cell were left out. Each relaxed hop was traced from end to end, in steps that move no atom by more than about 0.7 Å, so a short one may have no points but its ends and its top. No frequencies were calculated. Each energy is a single point on 2 k-points, with a search for lower electronic states, extrapolated from a smearing of 0.01 eV. In the hybrids that search is the program's lighter one. The other methods are such single points on r²SCAN's deciding structures, on 2 k-points, scaled to their own volume of HfO2: HSE06 (510 eV, lengths × 1), DD-PBE0 (510 eV, lengths × 1.001) and PBEsol (510 eV, lengths × 0.9974). Lengths, charges and moments are r²SCAN's. DD-PBE0 is a dielectric-dependent hybrid, whose share of exact exchange, 0.22, is one over r²SCAN's electronic permittivity of the host. The cell's charge is fixed, on a uniform background, with no correction for its images. Levels are means over the k-points, counted from the perfect crystal's valence edge. One with little share near the defect is the host's. The cell's charge bends the bands, and so shifts them by tenths of an eV or more. A route is a chain of hops that carries N on without end, at least partly along the named direction, and its migration barrier is its highest point over that defect's lowest form. A guest and its vacancy or extra atom travel together, within about half the cell's width, so routes on which they part are left out. Of the host's atoms only O was sent from site to site, so forms and routes with antisites weren't sought, though any that turned up count. They could raise or lower the barrier. Each migration barrier counts from the lowest state in its own cell, so where the boundary binds the mover it can have a higher one than the crystal and still carry more.", "known_errors": "In random cases with a gap, a second search, twice as hard and on another potential, changed the easiest direction's value by 0.14 eV on average (10% of the mean value), and by over 0.1 eV in 2 of 12, and the other direction's by 0.05 eV on average (3% of the mean value), and by over 0.1 eV in 1 of 10. In tests, mostly of metals' grain boundaries, a new search in a cell of about twice the area changed the easiest direction's value by 0.15 eV on average (8% of the mean value), and by over 0.1 eV in 7 of 12, and the other direction's by 0.13 eV on average (6% of the mean value), and by over 0.1 eV in 3 of 11. One ordered boundary or interface at 0 K isn't a real one, which is more disordered and has many routes.", "lab_check": "This sort missed its lab check, of migration barriers in oxides. The mean error of r²SCAN was 2.69 eV for 6 measured activation energies, none in HfO₂ (75% of their size, with all of ours too low). Differences between movers in one oxide were off by 2.33 eV, or 166% of their measured size. A measured one can include the cost of forming the defect, which a migration barrier doesn't.", "clean_boundary": {"method": "r²SCAN", "crystal": "monoclinic", "disorientation_deg": 180.0, "energy_J_m2": 0.073, "excess_volume_A": 0.02, "work_of_separation_J_m2": 3.77, "roomiest_hole_radius_A": 2.03, "roomiest_hole_radius_in_the_bulk_A": 2.03, "repeat_in_coincidence_cells": 1, "found_by": "A search of 1,603 trials on interatomic potentials, ranked by the learned PET-MAD, varied the grains' slide, the boundary's number of atoms and its repeat, at the crystal's composition. r²SCAN relaxed the lowest candidates, and this is the lowest of those that ended soundly, or the simplest that ties with it."}, "gap_of_the_perfect_crystal_eV": {"r²SCAN": 4.59, "HSE06": 5.68, "DD-PBE0": 6.15, "PBEsol": 4.0}, "in_the_perfect_crystal": [{"defect": "N in place of O, with one O vacancy", "searched": {"PET-MAD": {"starts": 105, "forms": 77, "paths": 294}, "r²SCAN": {"forms": 24, "paths": 5, "further_tops_looked_at": 3}}, "forms": [{"form": "A", "N": {"neighbours_A": {"Hf": [2.06, 2.1, 2.25, 2.29]}, "next_atom_beyond_those_A": 2.64, "Voronoi_volume_A3": 13.7, "from_the_nearest_O_site_A": 0.36, "Bader_charge_e": -1.8}, "emptiest_O_site_before_it_was_emptied": {"neighbours_A": {"Hf": [2.04, 2.05, 2.14]}, "next_atom_beyond_those_A": 2.53, "Voronoi_volume_A3": 13.2}, "nearest_atom_to_that_site_now_A": 2.18, "N_to_that_A": 2.18, "levels": {"r²SCAN": {"highest_filled": {"eV": 0.08, "share_near_the_defect": 0.62}, "lowest_empty": {"eV": 4.11, "share_near_the_defect": 0.83}}, "HSE06": {"highest_filled": {"eV": 0.15, "share_near_the_defect": 0.7}, "lowest_empty": {"eV": 5.16, "share_near_the_defect": 0.84}}}, "over_the_lowest_form_eV": {"r²SCAN": 0.0}}, {"form": "B", "N": {"neighbours_A": {"Hf": [2.03, 2.05, 2.06]}, "next_atom_beyond_those_A": 2.56, "Voronoi_volume_A3": 14.5, "from_the_nearest_O_site_A": 0.49, "Bader_charge_e": -1.71}, "emptiest_O_site_before_it_was_emptied": {"neighbours_A": {"Hf": [2.04, 2.05, 2.14]}, "next_atom_beyond_those_A": 2.53, "Voronoi_volume_A3": 13.2}, "nearest_atom_to_that_site_now_A": 2.2, "N_to_that_A": 2.34, "levels": {"r²SCAN": {"highest_filled": {"eV": 0.54, "share_near_the_defect": 0.86}, "lowest_empty": {"eV": 4.06, "share_near_the_defect": 0.83}}}, "over_the_lowest_form_eV": {"r²SCAN": 0.79}}, {"form": "C", "N": {"neighbours_A": {"Hf": [1.98, 2.05, 2.12]}, "next_atom_beyond_those_A": 2.64, "Voronoi_volume_A3": 14.4, "from_the_nearest_O_site_A": 0.2, "Bader_charge_e": -1.68}, "emptiest_O_site_before_it_was_emptied": {"neighbours_A": {"Hf": [2.04, 2.05, 2.14]}, "next_atom_beyond_those_A": 2.53, "Voronoi_volume_A3": 13.2}, "nearest_atom_to_that_site_now_A": 2.15, "N_to_that_A": 2.65, "levels": {"r²SCAN": {"highest_filled": {"eV": 0.78, "share_near_the_defect": 0.91}, "lowest_empty": {"eV": 4.03, "share_near_the_defect": 0.83}}}, "over_the_lowest_form_eV": {"r²SCAN": 0.9}}, {"form": "D", "N": {"neighbours_A": {"Hf": [2.0, 2.02, 2.13]}, "next_atom_beyond_those_A": 2.62, "Voronoi_volume_A3": 14.2, "from_the_nearest_O_site_A": 0.11, "Bader_charge_e": -1.69}, "emptiest_O_site_before_it_was_emptied": {"neighbours_A": {"Hf": [2.04, 2.05, 2.14]}, "next_atom_beyond_those_A": 2.53, "Voronoi_volume_A3": 13.2}, "nearest_atom_to_that_site_now_A": 2.22, "N_to_that_A": 2.69, "levels": {"r²SCAN": {"highest_filled": {"eV": 0.9, "share_near_the_defect": 0.93}, "lowest_empty": {"eV": 3.94, "share_near_the_defect": 0.84}}}, "over_the_lowest_form_eV": {"r²SCAN": 0.99}}], "main_hops": [{"hop": 1, "between_forms": ["B", "D"], "atoms_that_move_A": [["N", 2.24]], "N_at_the_top": {"neighbours_A": {"Hf": [1.99, 2.02]}, "next_atom_beyond_those_A": 2.76, "Voronoi_volume_A3": 15.1, "Bader_charge_e": -1.71}, "levels": {"r²SCAN": {"highest_filled": {"eV": 1.16, "share_near_the_defect": 0.94}, "lowest_empty": {"eV": 4.02, "share_near_the_defect": 0.83}}}, "top_over_its_two_ends_eV": {"r²SCAN": [0.79, 0.58]}, "top_over_the_lowest_form_eV": {"r²SCAN": 1.58}}, {"hop": 2, "between_forms": ["C", "one that isn't listed"], "atoms_that_move_A": [["O", 2.53]], "O_at_the_top": {"neighbours_A": {"Hf": [2.02, 2.21]}, "next_atom_beyond_those_A": 2.65, "Voronoi_volume_A3": 15.3, "Bader_charge_e": -1.38}, "levels": {"r²SCAN": {"highest_filled": {"eV": 0.94, "share_near_the_defect": 0.94}, "lowest_empty": {"eV": 4.15, "share_near_the_defect": 0.82}}}, "top_over_the_lowest_form_eV": {"r²SCAN": 2.04}}, {"hop": 3, "between_forms": ["C", "D"], "atoms_that_move_A": [["O", 2.34]], "O_at_the_top": {"neighbours_A": {"Hf": [1.89, 1.92]}, "next_atom_beyond_those_A": 2.48, "Voronoi_volume_A3": 15.8, "Bader_charge_e": -1.3}, "levels": {"r²SCAN": {"highest_filled": {"eV": 0.93, "share_near_the_defect": 0.93}, "lowest_empty": {"eV": 4.68, "share_near_the_defect": 0.1}}, "HSE06": {"highest_filled": {"eV": 1.1, "share_near_the_defect": 0.94}, "lowest_empty": {"eV": 5.79, "share_near_the_defect": 0.1}}}, "top_over_its_two_ends_eV": {"r²SCAN": [1.22, 1.13]}, "top_over_the_lowest_form_eV": {"r²SCAN": 2.12}}], "lowest_route_in_any_direction": {"hops_in_a_repeat": 10, "repeat_A": 5.29, "highest_hop": 3, "migration_barrier_eV": {"r²SCAN": 2.12, "HSE06": 2.11, "DD-PBE0": 2.09, "PBEsol": 2.06}}}], "at_the_boundary": [{"defect": "N in place of O, with one O vacancy", "searched": {"PET-MAD": {"starts": 111, "forms": 90, "paths": 299}, "r²SCAN": {"forms": 31, "paths": 13, "further_tops_looked_at": 5}}, "forms": [{"form": "A", "N": {"height_A": 0.1, "neighbours_A": {"Hf": [2.08, 2.09, 2.25, 2.31]}, "next_atom_beyond_those_A": 2.64, "Voronoi_volume_A3": 13.9, "from_the_nearest_O_site_A": 0.37, "Bader_charge_e": -1.81}, "emptiest_O_site_before_it_was_emptied": {"height_A": 2.19, "neighbours_A": {"Hf": [2.05, 2.06, 2.12]}, "next_atom_beyond_those_A": 2.52, "Voronoi_volume_A3": 13.2}, "nearest_atom_to_that_site_now_A": 2.16, "N_to_that_A": 2.16, "levels": {"r²SCAN": {"highest_filled": {"eV": 0.08, "share_near_the_defect": 0.01}, "lowest_empty": {"eV": 4.07, "share_near_the_defect": 0.83}}, "HSE06": {"highest_filled": {"eV": 0.09, "share_near_the_defect": 0.16}, "lowest_empty": {"eV": 5.11, "share_near_the_defect": 0.84}}}, "over_the_lowest_form_eV": {"r²SCAN": 0.0}}, {"form": "B", "N": {"height_A": 2.79, "neighbours_A": {"Hf": [2.03, 2.05, 2.05]}, "next_atom_beyond_those_A": 2.57, "Voronoi_volume_A3": 14.5, "from_the_nearest_O_site_A": 0.45, "Bader_charge_e": -1.71}, "emptiest_O_site_before_it_was_emptied": {"height_A": 2.88, "neighbours_A": {"Hf": [2.04, 2.05, 2.14]}, "next_atom_beyond_those_A": 2.54, "Voronoi_volume_A3": 13.2}, "nearest_atom_to_that_site_now_A": 2.19, "N_to_that_A": 2.38, "levels": {"r²SCAN": {"highest_filled": {"eV": 0.47, "share_near_the_defect": 0.86}, "lowest_empty": {"eV": 4.02, "share_near_the_defect": 0.83}}}, "over_the_lowest_form_eV": {"r²SCAN": 0.89}}, {"form": "C", "N": {"height_A": 0.22, "neighbours_A": {"Hf": [2.1, 2.12, 2.22, 2.28]}, "next_atom_beyond_those_A": 2.55, "Voronoi_volume_A3": 13.5, "from_the_nearest_O_site_A": 0.22, "Bader_charge_e": -1.8}, "emptiest_O_site_before_it_was_emptied": {"height_A": 0.27, "neighbours_A": {"Hf": [2.18, 2.19, 2.19, 2.23]}, "next_atom_beyond_those_A": 2.52, "Voronoi_volume_A3": 12.3}, "nearest_atom_to_that_site_now_A": 2.32, "N_to_that_A": 2.43, "levels": {"r²SCAN": {"highest_filled": {"eV": 0.28, "share_near_the_defect": 0.85}, "lowest_empty": {"eV": 3.84, "share_near_the_defect": 0.85}}}, "over_the_lowest_form_eV": {"r²SCAN": 0.96}}, {"form": "D", "N": {"height_A": 0.16, "neighbours_A": {"Hf": [2.11, 2.15, 2.19, 2.27]}, "next_atom_beyond_those_A": 2.56, "Voronoi_volume_A3": 13.4, "from_the_nearest_O_site_A": 0.22, "Bader_charge_e": -1.8}, "emptiest_O_site_before_it_was_emptied": {"height_A": 0.27, "neighbours_A": {"Hf": [2.18, 2.19, 2.19, 2.23]}, "next_atom_beyond_those_A": 2.52, "Voronoi_volume_A3": 12.3}, "nearest_atom_to_that_site_now_A": 2.35, "N_to_that_A": 2.43, "levels": {"r²SCAN": {"highest_filled": {"eV": 0.28, "share_near_the_defect": 0.82}, "lowest_empty": {"eV": 3.77, "share_near_the_defect": 0.87}}}, "over_the_lowest_form_eV": {"r²SCAN": 1.06}}, {"form": "E", "N": {"height_A": 2.88, "neighbours_A": {"Hf": [2.0, 2.02, 2.12]}, "next_atom_beyond_those_A": 2.62, "Voronoi_volume_A3": 14.3, "from_the_nearest_O_site_A": 0.08, "Bader_charge_e": -1.69}, "emptiest_O_site_before_it_was_emptied": {"height_A": 2.88, "neighbours_A": {"Hf": [2.04, 2.05, 2.14]}, "next_atom_beyond_those_A": 2.54, "Voronoi_volume_A3": 13.2}, "nearest_atom_to_that_site_now_A": 2.21, "N_to_that_A": 2.71, "levels": {"r²SCAN": {"highest_filled": {"eV": 0.81, "share_near_the_defect": 0.93}, "lowest_empty": {"eV": 3.92, "share_near_the_defect": 0.83}}}, "over_the_lowest_form_eV": {"r²SCAN": 1.07}}, {"form": "F", "N": {"height_A": 2.85, "neighbours_A": {"Hf": [1.99, 2.02, 2.06]}, "next_atom_beyond_those_A": 2.61, "Voronoi_volume_A3": 13.6, "from_the_nearest_O_site_A": 0.12, "Bader_charge_e": -1.67}, "emptiest_O_site_before_it_was_emptied": {"height_A": 2.88, "neighbours_A": {"Hf": [2.04, 2.05, 2.14]}, "next_atom_beyond_those_A": 2.54, "Voronoi_volume_A3": 13.2}, "nearest_atom_to_that_site_now_A": 2.16, "N_to_that_A": 5.23, "levels": {"r²SCAN": {"highest_filled": {"eV": 0.72, "share_near_the_defect": 0.91}, "lowest_empty": {"eV": 3.95, "share_near_the_defect": 0.83}}}, "over_the_lowest_form_eV": {"r²SCAN": 1.17}}, {"form": "G", "N": {"height_A": 2.85, "neighbours_A": {"Hf": [1.98, 2.0, 2.06]}, "next_atom_beyond_those_A": 2.61, "Voronoi_volume_A3": 13.1, "from_the_nearest_O_site_A": 0.12, "Bader_charge_e": -1.65}, "emptiest_O_site_before_it_was_emptied": {"height_A": 2.19, "neighbours_A": {"Hf": [2.05, 2.06, 2.12]}, "next_atom_beyond_those_A": 2.52, "Voronoi_volume_A3": 13.2}, "nearest_atom_to_that_site_now_A": 2.13, "N_to_that_A": 4.09, "levels": {"r²SCAN": {"highest_filled": {"eV": 0.82, "share_near_the_defect": 0.92}, "lowest_empty": {"eV": 3.95, "share_near_the_defect": 0.84}}}, "over_the_lowest_form_eV": {"r²SCAN": 1.21}}], "main_hops": [{"hop": 1, "between_forms": ["B", "E"], "atoms_that_move_A": [["N", 2.3]], "N_at_the_top": {"height_A": 2.81, "neighbours_A": {"Hf": [1.99, 2.02]}, "next_atom_beyond_those_A": 2.76, "Voronoi_volume_A3": 15.3, "Bader_charge_e": -1.7}, "levels": {"r²SCAN": {"highest_filled": {"eV": 1.1, "share_near_the_defect": 0.93}, "lowest_empty": {"eV": 3.98, "share_near_the_defect": 0.83}}}, "top_over_its_two_ends_eV": {"r²SCAN": [0.84, 0.66]}, "top_over_the_lowest_form_eV": {"r²SCAN": 1.73}}, {"hop": 2, "between_forms": ["D", "one that isn't listed"], "atoms_that_move_A": [["O", 2.34]], "O_at_the_top": {"height_A": 0.44, "neighbours_A": {"Hf": [1.98, 1.98]}, "next_atom_beyond_those_A": 2.64, "Voronoi_volume_A3": 15.7, "Bader_charge_e": -1.37}, "levels": {"r²SCAN": {"highest_filled": {"eV": 0.22, "share_near_the_defect": 0.82}, "lowest_empty": {"eV": 4.38, "share_near_the_defect": 0.81}}}, "top_over_the_lowest_form_eV": {"r²SCAN": 1.97}}, {"hop": 3, "between_forms": ["C", "one that isn't listed"], "atoms_that_move_A": [["O", 2.35]], "O_at_the_top": {"height_A": 0.41, "neighbours_A": {"Hf": [1.96, 1.99]}, "next_atom_beyond_those_A": 2.66, "Voronoi_volume_A3": 15.8, "Bader_charge_e": -1.36}, "levels": {"r²SCAN": {"highest_filled": {"eV": 0.2, "share_near_the_defect": 0.83}, "lowest_empty": {"eV": 4.37, "share_near_the_defect": 0.78}}}, "top_over_the_lowest_form_eV": {"r²SCAN": 1.97}}, {"hop": 4, "between_forms": ["one that isn't listed", "G"], "atoms_that_move_A": [["O", 2.49]], "O_at_the_top": {"height_A": 2.28, "neighbours_A": {"Hf": [2.04, 2.22]}, "next_atom_beyond_those_A": 2.6, "Voronoi_volume_A3": 15.2, "Bader_charge_e": -1.38}, "levels": {"r²SCAN": {"highest_filled": {"eV": 0.81, "share_near_the_defect": 0.93}, "lowest_empty": {"eV": 4.13, "share_near_the_defect": 0.81}}, "HSE06": {"highest_filled": {"eV": 1.0, "share_near_the_defect": 0.94}, "lowest_empty": {"eV": 5.17, "share_near_the_defect": 0.82}}}, "top_over_the_lowest_form_eV": {"r²SCAN": 1.99}}, {"hop": 5, "between_forms": ["F", "G"], "atoms_that_move_A": [["O", 2.26]], "O_at_the_top": {"height_A": 2.53, "neighbours_A": {"Hf": [1.9, 1.9]}, "next_atom_beyond_those_A": 2.53, "Voronoi_volume_A3": 15.6, "Bader_charge_e": -1.29}, "levels": {"r²SCAN": {"highest_filled": {"eV": 0.75, "share_near_the_defect": 0.92}, "lowest_empty": {"eV": 4.72, "share_near_the_defect": 0.18}}, "HSE06": {"highest_filled": {"eV": 0.94, "share_near_the_defect": 0.93}, "lowest_empty": {"eV": 5.84, "share_near_the_defect": 0.18}}}, "top_over_its_two_ends_eV": {"r²SCAN": [0.86, 0.82]}, "top_over_the_lowest_form_eV": {"r²SCAN": 2.03}}, {"hop": 6, "between_forms": ["C", "D"], "atoms_that_move_A": [["N", 2.22]], "N_at_the_top": {"height_A": 0.24, "neighbours_A": {"Hf": [1.97, 1.97]}, "next_atom_beyond_those_A": 2.71, "Voronoi_volume_A3": 15.6, "Bader_charge_e": -1.74}, "levels": {"r²SCAN": {"highest_filled": {"eV": 0.9, "share_near_the_defect": 0.94}, "lowest_empty": {"eV": 4.42, "share_near_the_defect": 0.73}}, "HSE06": {"highest_filled": {"eV": 1.05, "share_near_the_defect": 0.94}, "lowest_empty": {"eV": 5.43, "share_near_the_defect": 0.77}}}, "top_over_its_two_ends_eV": {"r²SCAN": [1.08, 0.98]}, "top_over_the_lowest_form_eV": {"r²SCAN": 2.04}}], "lowest_route_along_[010]": {"hops_in_a_repeat": 10, "repeat_A": {"[010]": 5.18, "[001]": 0.0}, "highest_hop": 6, "migration_barrier_eV": {"r²SCAN": 2.04, "HSE06": 2.08, "DD-PBE0": 2.06, "PBEsol": 2.04}}, "lowest_route_along_[001]": {"hops_in_a_repeat": 18, "repeat_A": {"[010]": 0.0, "[001]": 5.29}, "highest_hop": 5, "migration_barrier_eV": {"r²SCAN": 2.03, "HSE06": 2.06, "DD-PBE0": 2.04, "PBEsol": 1.99}}}], "result": {"in the perfect crystal": {"migration_barrier_eV": {"r²SCAN": 2.12, "HSE06": 2.11, "DD-PBE0": 2.09, "PBEsol": 2.06}}, "along [010]": {"migration_barrier_eV": {"r²SCAN": 2.04, "HSE06": 2.08, "DD-PBE0": 2.06, "PBEsol": 2.04}}, "along [001]": {"migration_barrier_eV": {"r²SCAN": 2.03, "HSE06": 2.06, "DD-PBE0": 2.04, "PBEsol": 1.99}}, "easiest_direction_less_the_perfect_crystal_eV": {"r²SCAN": -0.09, "HSE06": -0.05, "DD-PBE0": -0.05, "PBEsol": -0.07}, "agreement": "In r²SCAN and PBEsol the migration barrier is lower along the boundary. In HSE06 and DD-PBE0 the difference is within 0.05 eV of zero. They span 0.04 eV, or 44% of the largest. A charged cell gives no segregation energy, so this doesn't say whether the boundary carries more or less than the crystal. A barrier can be higher only because the defect is bound.", "log10_rates": {"about": "The common logarithm of (kT/h) exp(−E/kT), per second, with that migration barrier as E. The prefactor is assumed, and entropies and correlation are left out, so it may be off by a few powers of ten. It's for a defect that is already there.", "at_400_C": {"easiest direction": {"r²SCAN": -2.1, "HSE06": -2.3, "DD-PBE0": -2.1, "PBEsol": -1.8, "spread": 0.5}, "perfect crystal": {"r²SCAN": -2.7, "HSE06": -2.7, "DD-PBE0": -2.5, "PBEsol": -2.3, "spread": 0.4}}, "at_1000_C": {"easiest direction": {"r²SCAN": 5.4, "HSE06": 5.3, "DD-PBE0": 5.3, "PBEsol": 5.5, "spread": 0.2}, "perfect crystal": {"r²SCAN": 5.0, "HSE06": 5.1, "DD-PBE0": 5.2, "PBEsol": 5.3, "spread": 0.3}}}}, "structures": {"of": "N in place of O, with one O vacancy, at the boundary, relaxed in r²SCAN", "cell_A": [[10.3634, 5.2949, 0.0], [0.0, 10.5898, 0.0], [0.0, 0.0, 30.2967]], "boundary_at_z_A": 15.15, "symbols": "Hf Hf Hf Hf Hf Hf Hf Hf Hf Hf Hf Hf Hf Hf Hf Hf O O O O O O O O O O O O O O O O Hf Hf Hf Hf Hf Hf Hf Hf Hf Hf Hf Hf Hf Hf Hf Hf Hf Hf Hf Hf Hf Hf Hf Hf Hf Hf Hf Hf Hf Hf Hf Hf Hf Hf Hf Hf Hf Hf Hf Hf Hf Hf Hf Hf Hf Hf Hf Hf Hf Hf Hf Hf Hf Hf Hf Hf Hf Hf Hf Hf Hf Hf Hf Hf Hf Hf Hf Hf Hf Hf Hf Hf Hf Hf Hf Hf Hf Hf Hf Hf O O O O O O O O O O O O O O O O O O O O O O O O O O O O O O O O O O O O O O O O O O O O O O O O O O O O O O O O O O O O O O O O O O O O O O O O O O O O O O O O O O O O O O O O O O O O O O O O O O O O O O O O O O O O O O O O O O O O O O O O O O O O O O O O O O O O O O O O O O O O O O O O O O O O O O O O O O O O O O O O O O O O O O O O O O O O O O N", "lowest_form_A": [[4.97, 0.0, 1.13], [2.8, 2.65, 1.13], [2.38, 0.0, 29.16], [0.21, 2.65, 29.16], [4.97, 5.3, 1.13], [2.8, 7.95, 1.13], [2.38, 5.3, 29.16], [0.21, 7.95, 29.16], [10.15, 5.3, 1.13], [7.99, 7.95, 1.13], [7.56, 5.3, 29.16], [5.4, 7.95, 29.16], [10.15, 10.6, 1.13], [7.99, 13.24, 1.13], [7.56, 10.6, 29.16], [5.4, 13.24, 29.16], [1.28, 3.95, 0.27], [1.31, 1.3, 0.27], [3.9, 1.3, 30.03], [3.87, 3.95, 30.03], [1.28, 9.24, 0.27], [1.31, 6.6, 0.27], [3.9, 6.6, 30.03], [3.87, 9.24, 30.03], [6.46, 9.24, 0.27], [6.49, 6.6, 0.27], [9.08, 6.6, 30.03], [9.05, 9.24, 30.03], [6.46, 14.54, 0.27], [6.49, 11.89, 0.27], [9.08, 11.89, 30.03], [9.05, 14.54, 30.03], [2.37, 4.36, 3.92], [0.22, 1.71, 3.92], [2.8, 1.77, 6.17], [4.96, 4.42, 6.17], [2.36, 3.51, 8.96], [0.21, 0.86, 8.96], [2.8, 0.92, 11.23], [4.95, 3.57, 11.22], [0.22, 5.26, 14.0], [2.4, 2.59, 14.08], [2.79, 5.3, 16.26], [5.03, 2.79, 16.2], [0.22, 0.96, 19.06], [2.38, 3.59, 19.06], [4.95, 3.55, 21.35], [2.8, 0.88, 21.34], [0.22, 1.78, 24.12], [2.37, 4.43, 24.13], [4.97, 4.36, 26.38], [2.81, 1.72, 26.38], [2.37, 9.65, 3.92], [0.21, 7.01, 3.92], [2.8, 7.07, 6.18], [4.96, 9.72, 6.18], [2.37, 8.81, 8.96], [0.2, 6.15, 8.96], [2.8, 6.22, 11.18], [4.96, 8.88, 11.24], [0.16, 10.59, 13.96], [2.36, 7.91, 13.96], [2.65, 10.51, 16.16], [4.96, 7.95, 16.26], [0.23, 6.25, 19.07], [2.41, 8.92, 19.05], [4.97, 8.8, 21.36], [2.8, 6.18, 21.33], [0.23, 7.08, 24.13], [2.38, 9.72, 24.12], [4.97, 9.66, 26.38], [2.81, 7.01, 26.38], [7.55, 9.65, 3.92], [5.4, 7.01, 3.92], [7.99, 7.07, 6.18], [10.14, 9.71, 6.17], [7.55, 8.81, 8.96], [5.39, 6.16, 8.96], [7.97, 6.24, 11.19], [10.15, 8.86, 11.23], [5.34, 10.62, 14.07], [7.54, 7.96, 13.99], [7.97, 10.6, 16.28], [10.13, 7.95, 16.27], [5.38, 6.24, 19.06], [7.55, 8.87, 19.06], [10.16, 8.81, 21.33], [7.99, 6.16, 21.33], [5.4, 7.07, 24.13], [7.56, 9.72, 24.13], [10.15, 9.66, 26.38], [7.99, 7.01, 26.38], [7.55, 14.95, 3.92], [5.4, 12.3, 3.92], [7.98, 12.36, 6.17], [10.14, 15.01, 6.18], [7.54, 14.1, 8.96], [5.39, 11.46, 8.96], [7.98, 11.51, 11.23], [10.14, 14.16, 11.19], [5.38, 15.92, 13.96], [7.56, 13.23, 13.98], [7.98, 15.9, 16.26], [10.12, 13.22, 16.26], [5.49, 11.52, 19.27], [7.54, 14.16, 19.05], [10.16, 14.12, 21.32], [8.06, 11.46, 21.37], [5.4, 12.37, 24.12], [7.56, 15.02, 24.12], [10.15, 14.96, 26.38], [7.99, 12.31, 26.38], [4.31, 1.72, 2.18], [3.46, 4.37, 2.18], [1.72, 2.61, 2.87], [0.86, 5.26, 2.88], [3.84, 0.35, 4.79], [3.92, 2.99, 4.79], [1.33, 0.49, 5.31], [1.25, 3.13, 5.31], [4.31, 0.88, 7.23], [3.45, 3.52, 7.22], [0.85, 4.4, 7.92], [1.73, 1.75, 7.93], [3.83, 4.79, 9.83], [3.92, 2.15, 9.85], [1.32, 4.93, 10.35], [1.26, 2.28, 10.37], [3.48, 2.66, 12.32], [4.3, 0.04, 12.3], [0.87, 3.53, 12.99], [1.74, 0.88, 13.0], [3.87, 4.04, 14.86], [1.28, 3.97, 15.44], [1.19, 1.32, 15.39], [3.51, 3.57, 17.35], [1.82, 0.15, 18.02], [0.85, 2.7, 18.02], [3.91, 4.96, 19.94], [3.87, 2.29, 19.91], [1.26, 4.82, 20.45], [1.35, 2.17, 20.45], [4.34, 1.77, 22.35], [3.45, 4.42, 22.37], [0.87, 3.53, 23.06], [1.73, 0.89, 23.07], [3.93, 0.5, 24.97], [3.85, 3.14, 24.97], [1.25, 0.36, 25.5], [1.34, 3.0, 25.5], [3.46, 5.26, 27.42], [4.32, 2.61, 27.41], [0.88, 4.37, 28.11], [1.72, 1.72, 28.1], [4.31, 7.02, 2.18], [3.46, 9.66, 2.18], [1.72, 7.9, 2.88], [0.86, 10.55, 2.88], [3.84, 5.64, 4.79], [3.92, 8.29, 4.79], [1.33, 5.78, 5.31], [1.25, 8.43, 5.31], [4.31, 6.17, 7.22], [3.45, 8.82, 7.22], [0.85, 9.7, 7.93], [1.72, 7.05, 7.93], [3.84, 10.1, 9.85], [3.92, 7.45, 9.82], [1.32, 10.23, 10.36], [1.25, 7.58, 10.35], [3.44, 7.97, 12.24], [4.31, 5.34, 12.24], [0.84, 8.85, 12.94], [1.72, 6.19, 12.94], [3.89, 6.64, 14.88], [3.82, 9.23, 14.84], [1.24, 9.27, 15.38], [1.3, 6.62, 15.41], [4.22, 6.31, 17.36], [3.64, 9.12, 17.38], [1.7, 5.32, 18.01], [0.94, 8.01, 17.97], [3.96, 10.27, 19.95], [3.85, 7.62, 19.93], [1.27, 10.11, 20.42], [1.34, 7.47, 20.44], [4.32, 7.06, 22.37], [3.45, 9.71, 22.36], [0.87, 8.84, 23.06], [1.73, 6.19, 23.07], [3.93, 5.79, 24.98], [3.86, 8.44, 24.98], [1.26, 5.65, 25.5], [1.34, 8.3, 25.5], [3.46, 10.55, 27.41], [4.32, 7.91, 27.42], [0.88, 9.66, 28.11], [1.72, 7.02, 28.11], [9.49, 7.02, 2.18], [8.65, 9.66, 2.18], [6.9, 7.9, 2.88], [6.05, 10.55, 2.88], [9.02, 5.64, 4.79], [9.1, 8.29, 4.79], [6.51, 5.78, 5.31], [6.44, 8.43, 5.31], [9.5, 6.18, 7.22], [8.63, 8.82, 7.22], [6.03, 9.7, 7.93], [6.91, 7.05, 7.93], [9.02, 10.09, 9.85], [9.11, 7.45, 9.84], [6.5, 10.23, 10.36], [6.43, 7.59, 10.36], [8.62, 7.99, 12.27], [9.48, 5.34, 12.24], [6.02, 8.86, 12.99], [6.9, 6.24, 12.94], [9.03, 6.64, 14.87], [9.03, 9.3, 14.89], [6.43, 9.33, 15.43], [6.47, 6.67, 15.41], [9.46, 6.23, 17.35], [8.64, 8.91, 17.35], [6.81, 5.25, 17.97], [6.1, 7.92, 18.0], [9.12, 10.25, 19.94], [9.03, 7.59, 19.93], [6.48, 10.1, 20.5], [6.51, 7.45, 20.45], [9.51, 7.06, 22.36], [8.66, 9.72, 22.38], [6.06, 8.82, 23.08], [6.91, 6.18, 23.06], [9.11, 5.79, 24.98], [9.04, 8.44, 24.98], [6.44, 5.65, 25.5], [6.52, 8.3, 25.5], [8.64, 10.55, 27.41], [9.5, 7.91, 27.42], [6.06, 9.66, 28.11], [6.9, 7.02, 28.11], [9.49, 12.31, 2.18], [8.65, 14.96, 2.18], [6.9, 13.2, 2.87], [6.05, 15.84, 2.88], [9.02, 10.94, 4.79], [9.1, 13.58, 4.79], [6.51, 11.08, 5.31], [6.43, 13.72, 5.31], [9.49, 11.47, 7.22], [8.63, 14.12, 7.22], [6.03, 14.99, 7.92], [6.9, 12.35, 7.92], [9.01, 15.39, 9.82], [9.1, 12.73, 9.83], [6.5, 15.53, 10.35], [6.43, 12.88, 10.36], [8.64, 13.26, 12.26], [9.49, 10.61, 12.28], [6.05, 14.17, 12.96], [6.88, 11.51, 12.98], [9.1, 11.93, 14.87], [9.04, 14.59, 14.88], [6.47, 14.64, 15.36], [6.55, 12.0, 15.45], [9.44, 11.55, 17.36], [8.63, 14.17, 17.32], [6.77, 10.59, 18.01], [5.97, 13.13, 18.02], [9.1, 15.53, 19.91], [9.04, 12.9, 19.93], [6.43, 15.38, 20.43], [6.55, 12.74, 20.5], [9.54, 12.37, 22.37], [8.64, 15.0, 22.36], [6.04, 14.13, 23.07], [6.92, 11.48, 23.08], [9.11, 11.09, 24.98], [9.04, 13.74, 24.98], [6.44, 10.94, 25.5], [6.52, 13.59, 25.49], [8.64, 15.85, 27.42], [9.5, 13.2, 27.41], [6.06, 14.96, 28.1], [6.9, 12.31, 28.11], [3.92, 1.31, 15.25]], "top_of_the_easiest_route_A": [[4.97, 0.0, 1.13], [2.8, 2.65, 1.13], [2.38, 0.0, 29.16], [0.21, 2.65, 29.16], [4.97, 5.3, 1.13], [2.8, 7.95, 1.13], [2.38, 5.3, 29.16], [0.21, 7.95, 29.16], [10.15, 5.3, 1.13], [7.99, 7.95, 1.13], [7.56, 5.3, 29.16], [5.4, 7.95, 29.16], [10.15, 10.6, 1.13], [7.99, 13.24, 1.13], [7.56, 10.6, 29.16], [5.4, 13.24, 29.16], [1.28, 3.95, 0.27], [1.31, 1.3, 0.27], [3.9, 1.3, 30.03], [3.87, 3.95, 30.03], [1.28, 9.24, 0.27], [1.31, 6.6, 0.27], [3.9, 6.6, 30.03], [3.87, 9.24, 30.03], [6.46, 9.24, 0.27], [6.49, 6.6, 0.27], [9.08, 6.6, 30.03], [9.05, 9.24, 30.03], [6.46, 14.54, 0.27], [6.49, 11.89, 0.27], [9.08, 11.89, 30.03], [9.05, 14.54, 30.03], [2.39, 4.37, 3.92], [0.23, 1.72, 3.91], [2.82, 1.78, 6.15], [4.98, 4.43, 6.17], [2.39, 3.49, 8.92], [0.23, 0.87, 8.97], [2.82, 0.98, 11.27], [4.95, 3.54, 11.23], [0.06, 5.22, 14.13], [2.41, 2.65, 13.96], [2.79, 5.28, 16.3], [4.94, 2.66, 16.3], [0.18, 0.94, 19.12], [2.35, 3.59, 19.1], [4.94, 3.52, 21.36], [2.78, 0.87, 21.35], [0.2, 1.78, 24.13], [2.36, 4.43, 24.14], [4.96, 4.36, 26.38], [2.8, 1.72, 26.38], [2.38, 9.66, 3.92], [0.22, 7.01, 3.92], [2.83, 7.08, 6.18], [4.98, 9.72, 6.17], [2.37, 8.85, 8.97], [0.21, 6.18, 8.93], [2.83, 6.14, 11.02], [5.1, 8.98, 11.11], [0.16, 10.63, 14.06], [2.35, 8.07, 14.25], [2.76, 10.65, 16.36], [4.95, 7.94, 16.34], [0.19, 6.23, 19.09], [2.34, 8.88, 19.1], [4.94, 8.82, 21.35], [2.78, 6.17, 21.35], [0.2, 7.08, 24.13], [2.36, 9.72, 24.14], [4.96, 9.66, 26.38], [2.8, 7.01, 26.38], [7.56, 9.66, 3.92], [5.41, 7.01, 3.92], [8.02, 7.07, 6.15], [10.17, 9.73, 6.15], [7.61, 8.81, 8.92], [5.47, 6.15, 8.94], [8.01, 6.24, 11.22], [10.18, 8.91, 11.23], [5.32, 10.59, 14.01], [7.51, 7.93, 14.01], [7.91, 10.6, 16.33], [10.14, 7.93, 16.33], [5.37, 6.23, 19.11], [7.54, 8.88, 19.11], [10.13, 8.82, 21.35], [7.97, 6.17, 21.36], [5.38, 7.08, 24.13], [7.54, 9.72, 24.13], [10.14, 9.66, 26.38], [7.98, 7.01, 26.38], [7.56, 14.96, 3.91], [5.41, 12.3, 3.91], [8.0, 12.38, 6.16], [10.16, 15.02, 6.17], [7.59, 14.12, 8.97], [5.4, 11.5, 8.92], [8.01, 11.57, 11.24], [10.18, 14.19, 11.26], [5.36, 15.89, 13.98], [7.52, 13.25, 14.03], [7.93, 15.9, 16.3], [10.06, 13.26, 16.32], [5.36, 11.54, 19.11], [7.52, 14.18, 19.11], [10.12, 14.11, 21.36], [7.97, 11.47, 21.35], [5.38, 12.37, 24.13], [7.54, 15.02, 24.14], [10.14, 14.95, 26.38], [7.98, 12.31, 26.38], [4.31, 1.72, 2.19], [3.47, 4.37, 2.18], [1.73, 2.61, 2.88], [0.87, 5.26, 2.88], [3.86, 0.35, 4.79], [3.94, 3.0, 4.77], [1.34, 0.5, 5.3], [1.27, 3.14, 5.3], [4.34, 0.9, 7.19], [3.47, 3.53, 7.19], [0.87, 4.42, 7.91], [1.74, 1.76, 7.9], [3.9, 4.78, 9.74], [3.92, 2.15, 9.76], [1.34, 4.93, 10.31], [1.25, 2.31, 10.34], [4.05, -0.29, 12.36], [1.05, 3.86, 12.91], [1.55, 1.05, 12.93], [3.86, 1.35, 14.93], [3.85, 4.03, 14.9], [1.21, 4.01, 15.47], [1.28, 1.35, 15.44], [4.28, 0.95, 17.38], [3.43, 3.58, 17.35], [1.7, 0.06, 18.09], [0.83, 2.69, 18.06], [3.9, 4.95, 19.95], [3.82, 2.31, 19.96], [1.23, 4.81, 20.47], [1.31, 2.16, 20.48], [4.3, 1.76, 22.38], [3.42, 4.42, 22.38], [0.84, 3.54, 23.09], [1.71, 0.89, 23.09], [3.91, 0.49, 24.99], [3.84, 3.14, 24.99], [1.24, 0.36, 25.52], [1.32, 3.0, 25.51], [3.45, 5.26, 27.42], [4.31, 2.61, 27.42], [0.87, 4.37, 28.11], [1.72, 1.72, 28.11], [4.31, 7.02, 2.19], [3.47, 9.66, 2.19], [1.73, 7.9, 2.88], [0.87, 10.55, 2.88], [3.86, 5.65, 4.8], [3.94, 8.3, 4.8], [1.35, 5.8, 5.32], [1.27, 8.44, 5.32], [4.34, 6.19, 7.24], [3.48, 8.83, 7.25], [0.89, 9.72, 7.91], [1.78, 7.05, 7.95], [3.88, 10.13, 9.81], [3.96, 7.5, 10.0], [1.33, 10.23, 10.36], [1.25, 7.59, 10.33], [4.32, 5.33, 12.21], [0.87, 8.94, 13.05], [2.58, 7.13, 12.62], [3.86, 6.69, 14.95], [3.84, 9.33, 14.95], [1.18, 9.34, 15.54], [1.25, 6.63, 15.24], [4.28, 6.22, 17.37], [3.42, 8.87, 17.36], [1.69, 5.34, 18.02], [0.84, 7.97, 18.02], [3.9, 10.24, 19.96], [3.82, 7.6, 19.96], [1.22, 10.1, 20.49], [1.31, 7.46, 20.46], [4.31, 7.06, 22.38], [3.43, 9.71, 22.38], [0.84, 8.83, 23.09], [1.71, 6.18, 23.09], [3.91, 5.79, 24.99], [3.84, 8.44, 24.99], [1.24, 5.65, 25.52], [1.32, 8.3, 25.51], [3.45, 10.55, 27.42], [4.31, 7.9, 27.42], [0.87, 9.67, 28.11], [1.72, 7.02, 28.11], [9.49, 7.02, 2.18], [8.65, 9.67, 2.19], [6.91, 7.91, 2.88], [6.05, 10.55, 2.88], [9.04, 5.65, 4.79], [9.12, 8.3, 4.78], [6.53, 5.79, 5.31], [6.46, 8.44, 5.32], [9.51, 6.18, 7.22], [8.67, 8.83, 7.21], [6.07, 9.72, 7.94], [6.94, 7.07, 7.91], [9.04, 10.11, 9.87], [9.13, 7.46, 9.85], [6.51, 10.25, 10.38], [6.49, 7.61, 10.32], [8.7, 8.02, 12.32], [9.45, 5.32, 12.3], [5.97, 8.83, 12.94], [6.87, 6.27, 12.94], [9.03, 6.67, 14.91], [9.01, 9.31, 14.89], [6.42, 9.31, 15.38], [6.45, 6.65, 15.41], [9.47, 6.21, 17.36], [8.59, 8.87, 17.33], [6.87, 5.34, 18.05], [6.03, 7.98, 18.05], [9.08, 10.24, 19.94], [9.01, 7.6, 19.96], [6.41, 10.11, 20.48], [6.5, 7.46, 20.48], [9.49, 7.06, 22.38], [8.61, 9.71, 22.38], [6.02, 8.83, 23.09], [6.89, 6.18, 23.09], [9.09, 5.79, 24.99], [9.02, 8.44, 24.99], [6.42, 5.65, 25.52], [6.51, 8.3, 25.51], [8.63, 10.55, 27.42], [9.49, 7.9, 27.42], [6.05, 9.67, 28.11], [6.9, 7.02, 28.11], [9.49, 12.32, 2.19], [8.65, 14.96, 2.18], [6.91, 13.2, 2.88], [6.05, 15.85, 2.88], [9.04, 10.95, 4.79], [9.12, 13.6, 4.79], [6.53, 11.09, 5.31], [6.45, 13.74, 5.31], [9.51, 11.49, 7.21], [8.67, 14.12, 7.22], [6.09, 15.02, 7.9], [6.93, 12.37, 7.91], [9.07, 15.4, 9.85], [9.11, 12.76, 9.85], [6.58, 15.56, 10.32], [6.46, 12.88, 10.34], [8.65, 13.26, 12.3], [9.56, 10.71, 12.29], [6.12, 14.24, 12.95], [6.81, 11.52, 12.93], [9.0, 11.94, 14.92], [8.99, 14.6, 14.9], [6.42, 14.6, 15.43], [6.44, 11.94, 15.42], [9.46, 11.51, 17.34], [8.6, 14.17, 17.35], [6.86, 10.64, 18.05], [6.02, 13.28, 18.04], [9.07, 15.54, 19.96], [9.0, 12.89, 19.95], [6.41, 15.4, 20.48], [6.49, 12.76, 20.48], [9.49, 12.35, 22.38], [8.61, 15.0, 22.38], [6.02, 14.13, 23.09], [6.9, 11.48, 23.09], [9.09, 11.08, 24.99], [9.02, 13.73, 24.99], [6.43, 10.94, 25.51], [6.51, 13.59, 25.51], [8.63, 15.85, 27.42], [9.49, 13.2, 27.42], [6.05, 14.96, 28.11], [6.9, 12.31, 28.11], [3.6, 2.56, 12.33]]}, "run_times": ["search for forms and paths on the learned potential PET-MAD (287 atoms): 5,242 s on 16 vCPUs (Intel Xeon).", "r²SCAN relaxations of forms, paths and saddles in the DFT code, 40 runs (287 atoms): 27 to 104 s each on one H100.", "search for forms and paths on the learned potential PET-MAD, 11 runs (239 to 287 atoms): 4 to 6,741 s each on 8 vCPUs (AMD EPYC, Intel Xeon).", "r²SCAN single point, with a search for lower electronic states, in the DFT code, 21 runs (239 to 287 atoms): 26 to 47 s each on one H100.", "HSE06 stresses of the perfect crystal, for its lattice, in the DFT code (12 atoms): 42 s on 16 vCPUs (AMD EPYC).", "HSE06 single point, with a search for lower electronic states, in the DFT code, 7 runs (239 to 288 atoms): 86 to 133 s each on one H100.", "r²SCAN electronic permittivity of the perfect crystal (12 atoms): 29 s on 16 vCPUs (AMD EPYC).", "DD-PBE0 stresses of the perfect crystal, for its lattice, in the DFT code (12 atoms): 34 s on 16 vCPUs (AMD EPYC).", "DD-PBE0 single point, with a search for lower electronic states, in the DFT code, 7 runs (239 to 288 atoms): 101 to 160 s each on one H100.", "PBEsol stresses of the perfect crystal, for its lattice, in the DFT code (12 atoms): 10 s on 16 vCPUs (AMD EPYC).", "PBEsol single point, with a search for lower electronic states, in the DFT code, 6 runs (239 to 287 atoms): 17 to 26 s each on one H100.", "r²SCAN single point, with a search for lower electronic states, in the DFT code (288 atoms): 37 s on one H200.", "PBEsol single point, with a search for lower electronic states, in the DFT code, 2 runs (240 to 288 atoms): 21 to 22 s each on one H200.", "r²SCAN band edges of the perfect crystal (12 atoms): 5 s on 16 vCPUs (AMD EPYC).", "HSE06 band edges of the perfect crystal (12 atoms): 14 s on 16 vCPUs (AMD EPYC).", "DD-PBE0 band edges of the perfect crystal (12 atoms): 16 s on 16 vCPUs (AMD EPYC).", "PBEsol band edges of the perfect crystal (12 atoms): 4 s on 16 vCPUs (AMD EPYC).", "r²SCAN relaxations of forms, paths and saddles in the DFT code, 35 runs (239 atoms): 142 to 1,446 s each on 16 vCPUs (AMD EPYC 9755, Intel Xeon 6975P-C, Intel Xeon Platinum 8375C, Intel Xeon Platinum 8488C).", "HSE06 single point, with a search for lower electronic states, in the DFT code (240 atoms): 86 s on one H200.", "DD-PBE0 single point, with a search for lower electronic states, in the DFT code (240 atoms): 99 s on one H200."]}